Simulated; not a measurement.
{"material": "amorphous SiO₂/largely crystalline HfO₂ with an oxide layer of 75% Al and 25% Lu", "family": "dipole layers between amorphous silica and largely crystalline hafnia", "design": {"dopant": "Al", "codopant": "Lu", "share": 25}, "added_cations_1e14_per_cm2": {"Al": 5.44, "Lu": 1.81}, "method": "Learned potentials made this structure. NEP89 quenched the two films, and PET-MAD relaxed them, and then, with every mass set to 25 u, melted the middle of the stack at 5000 K, held it at 3200 K for 4.5 ps, cooled it to 1400 K in 9 ps and then to 100 K, and relaxed it. r²SCAN at 500 eV (PAW, Γ point, dipole correction) then relaxed it for up to 12 steps, towards 0.12 eV/Å. Atoms tagged 0 stayed where the potentials put them, and those tagged 2 moved as one body. The undoped stacks' and crystalline oxides' values were calculated beforehand in the DFT code, with the same PAW files. A threshold shift is the vacuum step of a blank, which is the same stack with a layer of HfO₂, less this stack's.", "check_against_measurements": "This method missed its check: for six elements, differences between mean shifts were 0.32 V off, where 0.25 was allowed and predicting no change gives 0.44. That supports a large change's direction, and not its size. The other quantities are unchecked. Measured with Al alone, in other stacks: +40 mV for each 10¹⁴/cm² (Suarez-Segovia et al., IEEE Electron Device Letters), and +0.12 V for 0.56 nm of its oxide (Zheng et al., IEEE Transactions on Electron Devices, 2022). No measured shift was compared for Lu.", "limits": "There is no silicon channel, gate metal or fixed charge, and the layer was put at the interface by hand. The potentials have no explicit long-range electrostatics. PET-MAD's energies favour large dipoles more than r²SCAN's do, so it probably exaggerates differences between layers. The slab's free faces can set its gap. The melt's height is fixed by an assumed volume for each oxide, which the added thickness mostly repeats.", "note": "This is one small glass. Its step scatters from glass to glass by 0.6 to 1.2 V, depending on the layer, so only the mean of many is a prediction. A state's shares are as the DFT code divides it among the atoms, and another division would give other shares.", "zero_of_the_shifts": "The blank only adds HfO₂ to HfO₂, which should shift nothing, yet its vacuum step lies 0.26 ± 0.05 V from that of the stack with no layer, for an unknown cause. So the zero of these shifts is unsure by about that much, and those from the blank were mostly more negative than the measured ones. This layer's mean shift is negative from the blank and positive from the stack with no layer, so the calculation doesn't show which way it moves a threshold.", "threshold_shift_of_all_cells_V": {"mean": -0.041, "standard_error": 0.077, "cells": 127, "mean_from_the_stack_with_no_layer": 0.223}, "r2SCAN": {"vacuum_step_hafnia_less_silica_eV": 0.876, "slab_gap_eV": 3.376, "highest_filled_state_shares": {"O": 0.95, "Si": 0.0, "Hf": 0.05, "Lu": 0.0, "Al": 0.0}, "lowest_empty_state_shares": {"O": 0.66, "Si": 0.34, "Hf": 0.0, "Lu": 0.0, "Al": 0.0}, "threshold_shift_V": -1.61, "largest_force_left_eV_per_angstrom": 0.084, "dopants": {"Al": {"effective_coordination_number": 4.17, "oxygen_bond_angstrom": 1.803, "share_of_its_oxygens_on_Si": 0.3, "share_of_its_oxygens_on_Hf": 0.75}, "Lu": {"effective_coordination_number": 6.2, "oxygen_bond_angstrom": 2.262, "share_of_its_oxygens_on_Si": 0.18, "share_of_its_oxygens_on_Hf": 0.82}}, "Si_O_Si_bridges": 44, "oxygens_on_one_Si": 7, "O_O_bonds": 0}, "structure_from_the_learned_potentials": {"cell_angstrom": [10.5, 10.5, 29.0], "elements": "O O Si O O O O O O O Si O O O Si Si O O Si Si O O Si Si O O Si O Si Si O Si Si Si Si Si O Si Si O Si O Si O O O O O Si O O O O O O Si O O O O O O O Si O O Si O O O O O O Hf Hf Hf O O O Hf O O O O O Hf O O O Hf Hf Hf O O O Hf O O O O O Hf O O O O O O O Hf O O O O Hf O Hf O O Hf Hf O O O Hf O O O O O Hf O Hf Hf Hf Hf O Hf O O O Hf O Hf Lu O O O Al Lu O O Al O O Al O Al O Al Al O O O", "tags": "10100010110100101111011010000011100011111111101011110000100000100001011122112221211122111112122221211212212122121111121221112222222111121112222111111111111111111111", "positions_angstrom": [[8.29, 8.483, 10.292], [10.096, 2.97, 6.35], [1.002, 9.831, 11.655], [10.276, 7.886, 8.474], [8.275, 9.634, 7.83], [0.673, 5.413, 7.592], [8.682, 5.427, 10.325], [6.567, 9.819, 5.685], [1.174, 6.325, 10.053], [1.11, 0.556, 12.657], [7.968, 6.648, 6.699], [5.797, 6.678, 13.293], [10.433, 0.871, 7.895], [6.603, 4.826, 8.691], [6.011, 8.296, 13.324], [10.237, 1.318, 6.34], [5.064, 4.332, 12.152], [0.454, 4.986, 15.084], [7.782, 1.782, 11.974], [1.57, 5.075, 11.047], [8.426, 7.992, 5.844], [3.658, 2.156, 11.398], [5.207, 5.907, 11.995], [3.906, 7.888, 8.249], [3.844, 6.666, 11.542], [9.047, 0.356, 5.716], [1.273, 0.52, 8.726], [5.052, 3.951, 6.87], [8.095, 9.594, 6.217], [8.754, 8.41, 8.782], [8.498, 2.839, 10.967], [3.738, 8.285, 11.33], [3.126, 2.692, 9.985], [2.573, 0.771, 6.186], [4.541, 2.48, 7.321], [5.128, 10.182, 6.351], [2.296, 8.835, 11.765], [1.765, 4.598, 14.045], [8.545, 9.275, 11.728], [10.112, 9.028, 12.031], [7.295, 5.858, 9.711], [4.898, 8.931, 12.297], [4.896, 2.677, 12.313], [2.732, 4.257, 10.23], [1.785, 5.444, 12.621], [2.347, 10.496, 7.622], [8.152, 7.655, 16.219], [4.578, 6.407, 8.101], [9.423, 3.935, 10.326], [0.288, 4.079, 11.106], [6.26, 6.368, 10.774], [8.2, 1.974, 13.475], [7.896, 7.128, 8.268], [5.435, 1.147, 7.032], [3.135, 2.264, 6.524], [9.962, 4.317, 7.313], [1.389, 0.085, 15.472], [4.354, 2.448, 8.927], [2.32, 7.533, 8.011], [6.473, 6.124, 6.342], [8.878, 5.3, 6.589], [1.109, 0.936, 5.505], [4.06, 8.526, 9.74], [0.96, 6.769, 8.486], [9.624, 3.639, 8.759], [4.681, 8.892, 7.236], [5.628, 5.337, 7.493], [1.854, 1.896, 9.382], [3.78, 10.468, 5.426], [6.216, 2.009, 11.672], [1.769, 3.06, 13.63], [0.907, 10.106, 10.011], [5.765, 5.704, 21.563], [7.02, 2.202, 23.144], [7.278, 4.138, 16.759], [5.439, 2.116, 19.454], [8.488, 5.706, 21.749], [5.766, 2.203, 21.562], [5.728, 0.454, 23.519], [3.405, 8.085, 18.373], [5.726, 7.459, 23.519], [7.785, 9.209, 18.22], [5.232, 9.096, 17.634], [9.037, 3.337, 17.248], [0.473, 3.955, 23.511], [9.604, 7.455, 22.037], [10.342, 9.083, 17.444], [4.489, 7.612, 19.972], [7.01, 2.991, 18.565], [2.376, 0.983, 17.243], [7.554, 9.61, 16.266], [7.022, 9.201, 23.144], [4.754, 4.046, 19.895], [3.24, 2.205, 21.758], [5.768, 9.2, 21.561], [9.602, 3.955, 22.036], [0.474, 0.454, 23.511], [2.283, 9.849, 18.623], [8.49, 9.204, 21.75], [6.989, 5.688, 17.976], [7.095, 0.745, 19.515], [4.352, 7.457, 22.049], [5.797, 8.826, 14.866], [8.169, 7.453, 23.567], [2.914, 3.955, 23.571], [9.793, 7.42, 19.798], [5.726, 3.957, 23.519], [1.551, 4.676, 17.801], [8.167, 3.955, 23.563], [1.765, 9.204, 23.144], [9.761, 4.038, 19.84], [0.472, 7.454, 23.511], [4.112, 0.465, 15.947], [2.276, 2.636, 16.096], [5.547, 5.885, 19.424], [6.786, 0.82, 15.321], [8.801, 1.774, 18.689], [0.516, 5.699, 21.555], [4.142, 6.069, 17.935], [1.766, 5.702, 23.143], [7.021, 5.705, 23.144], [3.123, 8.175, 16.315], [8.512, 0.87, 16.974], [10.23, 2.081, 15.064], [9.603, 0.456, 22.038], [3.238, 9.207, 21.758], [2.914, 0.455, 23.573], [3.238, 5.706, 21.757], [0.513, 2.203, 21.556], [8.169, 0.453, 23.566], [4.354, 0.456, 22.05], [1.657, 7.251, 18.749], [8.334, 7.295, 18.273], [0.431, 9.247, 19.282], [6.195, 9.436, 19.532], [4.354, 3.957, 22.047], [5.534, 3.28, 16.16], [0.378, 3.316, 16.557], [4.642, 0.278, 19.957], [0.515, 9.2, 21.556], [8.486, 2.204, 21.75], [1.767, 2.204, 23.143], [2.912, 7.455, 23.572], [0.365, 5.544, 19.277], [3.642, 4.045, 17.013], [2.902, 5.18, 15.114], [0.596, 1.774, 17.896], [9.795, 0.312, 19.847], [4.47, 9.256, 15.981], [1.666, 6.519, 16.349], [9.095, 9.987, 14.971], [6.945, 7.43, 19.746], [0.107, 9.339, 15.695], [3.836, 2.146, 18.15], [8.199, 0.304, 11.423], [1.178, 1.471, 14.165], [7.517, 8.644, 12.813], [8.635, 1.269, 15.023], [9.89, 6.08, 17.467], [5.269, 1.696, 15.307], [9.356, 6.388, 15.633], [0.182, 7.597, 15.239], [4.666, 2.231, 13.8], [8.17, 5.138, 15.348]]}, "structure_after_r2SCAN": {"cell_angstrom": [10.5, 10.5, 29.0], "elements": "O O Si O O O O O O O Si O O O Si Si O O Si Si O O Si Si O O Si O Si Si O Si Si Si Si Si O Si Si O Si O Si O O O O O Si O O O O O O Si O O O O O O O Si O O Si O O O O O O Hf Hf Hf O O O Hf O O O O O Hf O O O Hf Hf Hf O O O Hf O O O O O Hf O O O O O O O Hf O O O O Hf O Hf O O Hf Hf O O O Hf O O O O O Hf O Hf Hf Hf Hf O Hf O O O Hf O Hf Lu O O O Al Lu O O Al O O Al O Al O Al Al O O O", "tags": "10100010110100101111011010000011100011111111101011110000100000100001011122112221211122111112122221211212212122121111121221112222222111121112222111111111111111111111", "positions_angstrom": [[8.335, 8.555, 10.286], [10.096, 2.97, 6.35], [1.114, 9.806, 11.62], [10.276, 7.886, 8.474], [8.275, 9.634, 7.83], [0.673, 5.413, 7.592], [8.711, 5.434, 10.295], [6.567, 9.819, 5.685], [1.167, 6.326, 10.03], [1.242, 0.578, 12.542], [7.968, 6.648, 6.699], [5.872, 6.578, 13.233], [10.433, 0.871, 7.895], [6.603, 4.826, 8.691], [6.141, 8.188, 13.24], [10.237, 1.318, 6.34], [5.159, 4.271, 11.978], [0.583, 4.977, 14.881], [7.836, 1.8, 11.981], [1.577, 5.071, 10.994], [8.426, 7.992, 5.844], [3.695, 2.108, 11.33], [5.267, 5.856, 11.918], [3.906, 7.888, 8.249], [3.912, 6.624, 11.475], [9.047, 0.356, 5.716], [1.273, 0.52, 8.726], [5.052, 3.951, 6.87], [8.095, 9.594, 6.217], [8.754, 8.41, 8.782], [8.49, 2.824, 10.901], [3.829, 8.246, 11.304], [3.115, 2.684, 9.964], [2.573, 0.771, 6.186], [4.541, 2.48, 7.321], [5.128, 10.182, 6.351], [2.407, 8.817, 11.754], [1.888, 4.61, 13.871], [8.674, 9.258, 11.756], [10.242, 8.973, 11.982], [7.327, 5.856, 9.685], [5.043, 8.852, 12.215], [4.956, 2.624, 12.208], [2.728, 4.249, 10.173], [1.832, 5.539, 12.51], [2.347, 10.496, 7.622], [8.35, 7.636, 15.894], [4.578, 6.407, 8.101], [9.43, 3.934, 10.324], [0.3, 4.075, 11.087], [6.306, 6.418, 10.723], [8.234, 2.184, 13.452], [7.896, 7.128, 8.268], [5.435, 1.147, 7.032], [3.135, 2.264, 6.524], [9.962, 4.317, 7.313], [1.575, 0.071, 15.261], [4.354, 2.448, 8.927], [2.32, 7.533, 8.011], [6.473, 6.124, 6.342], [8.878, 5.3, 6.589], [1.109, 0.936, 5.505], [4.102, 8.53, 9.716], [0.96, 6.769, 8.486], [9.624, 3.639, 8.759], [4.681, 8.892, 7.236], [5.628, 5.337, 7.493], [1.836, 1.909, 9.357], [3.78, 10.468, 5.426], [6.268, 1.897, 11.611], [1.922, 3.112, 13.342], [0.982, 10.056, 9.973], [5.924, 5.676, 21.236], [7.179, 2.174, 22.818], [7.424, 4.148, 16.409], [5.602, 2.105, 19.141], [8.648, 5.678, 21.423], [5.925, 2.175, 21.236], [5.887, 0.425, 23.193], [3.543, 8.086, 18.134], [5.886, 7.431, 23.192], [7.937, 9.169, 17.908], [5.346, 9.062, 17.421], [9.139, 3.292, 16.872], [0.632, 3.927, 23.184], [9.764, 7.426, 21.711], [10.488, 9.057, 17.132], [4.653, 7.565, 19.672], [7.163, 3.014, 18.264], [2.518, 0.972, 17.034], [7.769, 9.588, 15.971], [7.181, 9.173, 22.818], [4.902, 4.03, 19.561], [3.4, 2.177, 21.432], [5.928, 9.171, 21.234], [9.762, 3.926, 21.71], [0.633, 0.426, 23.185], [2.4, 9.841, 18.373], [8.649, 9.175, 21.424], [7.141, 5.677, 17.638], [7.259, 0.744, 19.187], [4.512, 7.429, 21.722], [5.944, 8.768, 14.738], [8.329, 7.424, 23.241], [3.074, 3.926, 23.244], [9.932, 7.385, 19.486], [5.886, 3.929, 23.193], [1.726, 4.656, 17.564], [8.327, 3.926, 23.236], [1.924, 9.175, 22.818], [9.902, 3.99, 19.479], [0.632, 7.426, 23.185], [4.259, 0.444, 15.77], [2.391, 2.591, 15.775], [5.712, 5.862, 19.099], [6.916, 0.76, 15.1], [8.951, 1.807, 18.429], [0.675, 5.67, 21.228], [4.282, 6.063, 17.634], [1.926, 5.674, 22.816], [7.181, 5.676, 22.817], [3.252, 8.185, 16.079], [8.713, 0.847, 16.715], [10.434, 2.092, 14.837], [9.762, 0.427, 21.712], [3.397, 9.179, 21.432], [3.073, 0.427, 23.247], [3.398, 5.678, 21.43], [0.672, 2.174, 21.23], [8.328, 0.425, 23.239], [4.513, 0.427, 21.723], [1.792, 7.231, 18.457], [8.482, 7.257, 17.952], [0.55, 9.223, 18.982], [6.376, 9.421, 19.235], [4.514, 3.929, 21.721], [5.671, 3.265, 15.917], [0.528, 3.322, 16.366], [4.811, 0.257, 19.629], [0.674, 9.172, 21.23], [8.645, 2.175, 21.424], [1.926, 2.176, 22.816], [3.072, 7.426, 23.245], [0.522, 5.527, 19.009], [3.78, 4.05, 16.763], [3.044, 5.177, 14.905], [0.755, 1.801, 17.681], [9.927, 0.286, 19.529], [4.614, 9.249, 15.796], [1.801, 6.551, 16.14], [9.291, 10.024, 14.667], [7.107, 7.401, 19.432], [0.289, 9.333, 15.399], [3.959, 2.151, 17.867], [8.35, 0.307, 11.571], [1.435, 1.53, 14.046], [7.658, 8.509, 12.766], [8.838, 1.312, 14.874], [10.062, 6.046, 17.161], [5.42, 1.655, 15.142], [9.545, 6.358, 15.32], [0.365, 7.594, 14.929], [4.706, 2.204, 13.69], [8.315, 5.156, 15.008]]}, "run_times": ["melt and quench of 2 cells with the learned potential PET-MAD, 64 runs (164 atoms): 2,126 to 6,002 s each on 4 vCPUs (AMD EPYC, Intel Xeon).", "r²SCAN relaxation, 128 runs (164 atoms): 113 to 1,000 s each on 16 vCPUs (AMD EPYC, Intel Xeon).", "HSE06 single point, 4 runs (164 atoms): 379 to 558 s each on 16 vCPUs (AMD EPYC)."]}